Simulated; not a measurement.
{"formula": "Ba2PrRuO6", "space_group": "C2/m", "property": "altermagnetism and spin splitting", "method": {"name": "r²SCAN", "program": "our DFT code", "known_error": "Its classing of a given order agreed with a second analysis for all 137 antiferromagnets in our tests, so it is as sure as the calculated order and structure."}, "notes": ["These values belong to the calculated collinear order, which may well not be the real one, and another order would have others.", "The class leaves out the moments of the 4f electrons that are held in the core, and so holds only while those have no order of their own.", "The remaining notes are on the crystal's structure and ground state.", "Pr is calculated as trivalent, with its 4f electrons held in the core, so their moment and levels are left out. Its PAW file is pslibrary's, regenerated with an added f projector that was set by agreement with VASP.", "Pr's filled 4f level can really lie above the anions' bands, and narrow the gap greatly.", "r²SCAN can choose the wrong magnetic order, or give one to a crystal that really has none."], "caution": "The crystal's structure or ground state is in some doubt; see the notes after the results.", "structure": {"cell": {"a": 10.431, "b": 6.018, "c": 6.075, "beta": 125.27}, "sites": [["Ba", "4i", 0.2482, 0, 0.7453], ["Pr", "2a", 0, 0, 0], ["Ru", "2d", 0, 0.5, 0.5], ["O", "4i", 0.2731, 0, 0.2229], ["O", "8j", 0.0266, 0.2706, 0.3007]], "relaxed_in": "r²SCAN", "starting_structure": "a calculated one from the Materials Project"}, "values": {"is_altermagnet_without_4f_moments": false, "largest_spin_moment_within_a_sphere_without_4f_moments_μB": 1.6}, "ground_state": {"method": "r²SCAN", "program": "our DFT code", "energy_above_hull_meV_per_atom": 0, "magnetic_order_without_4f_moments": "antiferromagnetic"}, "notes_on_the_results": {"notes": ["In the calculated order, spins are opposed in 2/3 of the Ru–Ru pairs at 6.02 Å and in half at 6.05 Å. The real crystal's pattern can be another.", "It isn't an altermagnet, since a translation takes one spin's atoms to the other's, which makes the two spins' bands the same at every k-point. None of the orders that were searched is one.", "The remaining notes are on the crystal's structure and ground state.", "Without a U, the gap in r²SCAN of a compound with moments on an open d shell can be several times too narrow.", "The ground state leaves out spin–orbit coupling, which is strong on Ru, and can change or remove the moments, and with them the order and any gap."]}}